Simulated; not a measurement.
{"formula": "Sr2B2O5", "space_group": "P-1", "property": "elastic stiffness", "method": {"name": "r²SCAN, from the stresses under strains of about 1% with the atoms relaxed, at 0 K", "program": "dft", "known_error": "In our tests of r²SCAN on semiconductors and insulators without moments, the bulk modulus was typically 6% from the measured one (167 crystals), and the shear modulus 4%, mostly too high (57)."}, "notes": ["The constants are the independent ones, in Voigt's notation, with x along a and y in the plane of a and b.", "The first three moduli are a polycrystal's, as Hill's means of Reuss's and Voigt's bounds, and they give the sound speeds and the Debye temperature. The hydrostatic bulk modulus is a single crystal's, in the limit of zero pressure. The minimum conductivity is Cahill's estimate of what vibrations alone would carry in the same solid fully disordered, at high temperature, and isn't the crystal's.", "An elastically stable crystal can still have unstable vibrations.", "The remaining notes are on the crystal's structure and ground state.", "The gap in r²SCAN is typically 20 to 30% too narrow, by our tests."], "caution": "Some of these results are doubtful; see the notes after them.", "values": {"bulk_modulus_GPa": 72.0, "shear_modulus_GPa": 28.6, "young_modulus_GPa": 75.8, "poisson_ratio": 0.32, "elastically_stable": true, "elastic_constants_GPa": {"C11": 107, "C12": 53.9, "C13": 68.8, "C22": 125, "C23": 50.8, "C33": 140, "C44": 39.8, "C55": 35.3, "C66": 30.4, "C14": -5.2, "C15": 2.5, "C16": -6.9, "C24": 1.0, "C25": 3.0, "C26": -33.4, "C34": 16.0, "C35": 15.3, "C36": -5.4, "C45": -10.7, "C46": 11.2, "C56": -4.2}, "density_g_per_cm3": 3.64, "hydrostatic_bulk_modulus_GPa": 64.2, "bulk_modulus_bounds_GPa": [64.2, 79.8], "shear_modulus_bounds_GPa": [23.0, 34.3], "universal_anisotropy_index": 2.7, "bulk_over_shear_modulus": 2.52, "young_moduli_along_x_y_z_GPa": [56.1, 61.1, 73.3], "linear_compressibilities_along_x_y_z_per_TPa": [3.1, 8.51, 3.99], "longitudinal_sound_speed_km_per_s": 5.5, "transverse_sound_speed_km_per_s": 2.8, "mean_sound_speed_km_per_s": 3.14, "debye_temperature_K": 388, "minimum_lattice_thermal_conductivity_W_per_m_K": 1.1}, "structure": {"cell": {"a": 3.87, "b": 6.471, "c": 10.507, "alpha": 106.22, "beta": 90.53, "gamma": 91.65}, "sites": [["Sr", "2i", 0.2194, 0.3324, 0.0831], ["Sr", "2i", 0.2524, 0.7647, 0.6111], ["B", "2i", 0.3284, 0.3449, 0.6708], ["B", "2i", 0.3288, 0.8753, 0.1959], ["O", "2i", 0.2185, 0.0802, 0.2209], ["O", "2i", 0.2487, 0.3305, 0.5423], ["O", "2i", 0.2721, 0.5257, 0.7701], ["O", "2i", 0.2893, 0.7223, 0.078], ["O", "2i", 0.4919, 0.1642, 0.6939]], "relaxed_in": "r²SCAN", "starting_structure": "a guess, made by putting other elements into another crystal's structure, and relaxing or resizing it with learned potentials"}, "ground_state": {"method": "r²SCAN", "program": "dft", "energy_above_hull_meV_per_atom": 12, "magnetic_order": "none"}, "notes_on_the_results": {"notes": ["The crystal is so anisotropic that its polycrystal's shear modulus, and what follows from that, is only a rough guide.", "The remaining notes are on the crystal's structure and ground state.", "Another structure of this formula, a measured one (COD 1510800) in space group P2_1/c, lies 8 meV per atom below the crystal."]}, "run_times": {"this_property": ["r²SCAN relaxation in a fixed cell for the elastic constants, 13 runs (18 atoms, 80 k-points): from 15 s (4 steps) to 26 s (6 steps) on 16 vCPUs, summing to 4.0 min."]}}